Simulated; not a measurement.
{"material": "A free film of cubic (Fm-3m) ZrO2 with (111) faces, 5 layers of cations thick, at its crystal's own lattice, with 2 × (H2O taken up) on each face of the cell", "series": ["A free film of ZrO2 with faces that come from the fluorite cube's {111}, 5 layers of cations thick, at its crystal's own lattice, with 2 × (H2O taken up) on each face of the cell. What changes is the phase and its face.", "A free film of cubic (Fm-3m) ZrO2 with (111) faces, 5 layers of cations thick, at its crystal's own lattice, with both faces ended alike. What changes is the ending.", "A free film of a compound in the phase cubic (Fm-3m) with (111) faces, 5 layers of cations thick, at its crystal's own lattice, with 2 × (H2O taken up) on each face of the cell. What changes is the compound.", "A free film of cubic (Fm-3m) ZrO2 with (111) faces, 5 layers of cations thick, at its crystal's own lattice, with n × (H2O taken up) on each face of the cell. What changes is the number n."], "method": "Plane-wave PAW DFT in VASP 6.6.1, with static nuclei and a 600 eV cutoff, on a neutral periodic film of Zr20O44H8 with 14 Å of vacuum and a dipole correction. It was cut from the crystal's r²SCAN+rVV10 structure (indexed on a cell of 5.080, 5.080 and 5.080 Å at 90.0°, 90.0° and 90.0°), with a face of 7.184 × 7.184 Å at 60.0°. Energies are on a 1×2 k-mesh that is shifted off Γ. Levels are on a 2×2 one with Γ, which can miss a band's edge, and so are HSE06's energies, as differences from r²SCAN+rVV10's. One-shot HSE06 is HSE06's energy and levels on r²SCAN+rVV10's orbitals, without self-consistency. There is no vibrational energy, substrate or electrode. The learned potential PET-MAD, with an electrostatic term of ours, relaxed 543 arrangements of a face on 1 cut of the crystal, with the inside held, and then 96 whole films. It also relaxed 2 starts made from the forms that like films take at another thickness or strain, in a smaller cell or in a like compound. This film comes from such a start. With steps from PET-MAD, r²SCAN+rVV10 relaxed 6 structures, and this is the lowest. The others ended +0.19, +0.19, +0.25, +0.34 and +0.36 eV from it. One that only DFT keeps may have little or no barrier against leaving its phase. No larger cell was searched, and no other phase unless this film or a like one fell into it. Every atom was free, with no symmetry. The other functionals' values are single points on that structure and on its crystal's. By our own marks, a film keeps its phase if at most a twentieth of its middle layers' bonds break, as few are new, and as vectors they lie within 0.11 Å of the crystal's on average. A bond that moves by over 1.2 Å counts as broken.", "known_errors": ["r²SCAN+rVV10's adsorption energies of water, with no vibrations, against 10 heats measured on oxides' powders: 39% off on average (our mark is 25%), and 10 are too large in size; the changes between them are 59% off (mark 50%), and 26 of 33 go the right way. This missed our marks.", "r²SCAN+rVV10's adsorption energies of water and ammonia, with no vibrations, against 6 from thermal desorption off single faces of TiO2 and MgO: 24% off on average (our mark is 25%), and 5 are too large in size; the changes between them are 40% off (mark 50%), and 6 of 6 go the right way. This met our marks.", "r²SCAN+rVV10's surface energies with water, against 7 measured on powders: 62% off on average (our mark is 25%), and 0 are too large in size; the changes between them are 92% off (mark 50%), and 13 of 17 go the right way. This missed our marks.", "The crystals' ionisation energies in HSE06, one-shot or self-consistent, against 9 from photoemission on oxides and GaN: 7% off on average (our mark is 10%), and 3 are too large in size; the changes between them are 71% off (mark 50%), and 24 of 27 go the right way. This missed our marks.", "A search with twice the effort, from another seed, found a lower form, by over 0.02 J/m², in 3 of 34 films with an ending or moved ions that keep their phase. The largest gain was 0.09 J/m², or 8% of their mean surface energy.", "The records give the forms so found, but a film with no such start may have missed as much.", "With hydrogen on the faces, the levels depend on which of several nearly tied arrangements is lowest. In 33 of our first 94 watered films with several forms, those within 0.1 eV of each other differed by over 0.5 eV in the vacuum's step, and by up to 1.9 eV, or 30% of an ionisation energy.", "In PBEsol, Quantum ESPRESSO's energies for each area differ from VASP's by 1.1% on average, in 82 of our bare films.", "On average over the 319 of our bare ZrO2 films that had both, one-shot HSE06 differs from self-consistent HSE06 by 0.2% in the energy for each area, +0.05 eV (+0.6%) in the ionisation energy and +0.12 eV (+2.4%) in the gap."], "doubts": ["Some of these results are doubtful; see the notes after them."], "thickness_at_the_crystal's_density_nm": 1.47, "r²SCAN+rVV10_phase": "Of the 64 bonds that its middle has as cut, it has broken 0, and it has made 0 new. As vectors they lie 0.32 Å from the crystal's. The coordination there is 6.3. So it has left its phase, as it was cut. Of the compound's crystals that we calculated, each turned and strained to fit, the nearest to its middle is tetragonal (P4₂/nmc), with the atoms a root-mean-square 0.08 Å off, and the next is cubic P-43m (the rhombohedral R3m phase before any strain), at 0.20 Å.", "energies": {"about": "The film's energy over that of its crystal and the gases, for the area of its two faces, so it's their mean. The cell takes up 4 H2O, as free molecules at 0 K.", "excess_energy_J_per_m2": {"r²SCAN+rVV10": 0.112, "r²SCAN": -0.086, "PBEsol": 0.017, "LDA": 0.133, "one-shot HSE06": -0.044}, "the_compound's_usual_phase": "monoclinic (P2₁/c)", "the_film's_energy_over_that_phase's_crystal_and_the_gases_meV_per_cation": {"r²SCAN+rVV10": 169.3, "r²SCAN": 143.7, "PBEsol": 148.1, "LDA": 131.9, "one-shot HSE06": 162.2}, "its_own_crystal's_part_of_that_meV_per_cation": {"r²SCAN+rVV10": 138.1, "r²SCAN": 167.6, "PBEsol": 143.3, "LDA": 94.9, "one-shot HSE06": 174.4}, "coverage": "4.47 × (H2O taken up) per nm²", "energy_of_the_change_from_the_bare_film_eV": {"for": "each (H2O taken up)", "r²SCAN+rVV10": -1.62, "r²SCAN": -1.567, "PBEsol": -1.4, "LDA": -1.577, "one-shot HSE06": -1.409, "methods_agree_on_the_sign": "yes"}}, "r²SCAN+rVV10_stress": {"about": "The film's stress beyond its crystal's, as the mean of its two faces. It's positive where a face would shrink, and x is along the cell's first axis.", "excess_stress_N_per_m": {"xx": 3.26, "yy": 2.42, "xy": 0.0}}, "levels_eV": {"the_top's_vacuum_over_the_bottom's": {"r²SCAN+rVV10": 0.0, "r²SCAN": 0.0, "PBEsol": 0.0, "LDA": 0.0}, "about_the_edges": "Against the vacuum beside each face. The film's own edges are its last filled and first empty levels, wherever in the film they lie.", "the_film's_own_edges": {"r²SCAN+rVV10": {"top": {"ionisation_energy": 6.9, "electron_affinity": 2.2}, "bottom": {"ionisation_energy": 6.9, "electron_affinity": 2.2}, "gap": 4.7}, "one-shot HSE06": {"top": {"ionisation_energy": 7.71, "electron_affinity": 1.72}, "bottom": {"ionisation_energy": 7.71, "electron_affinity": 1.72}, "gap": 6.0}}}, "r²SCAN+rVV10_structure": {"about": "Coordinations are Hoppe's effective ones, with their weighted bond lengths. An anion's charge is Bader's, with its hydrogens'. A face's anions are those down to 1.2 Å under its outer layer of cations.", "space_group_within_0.05_A": "P2_1", "its_cut_leaves_two_like_faces": true, "the_crystal": {"coordination": 8.0, "bond_A": 2.2, "bader_charge_e": 2.72, "anions": ["8 O on 4 cations at 2.20 Å, -1.36 e"]}, "layers_of_cations_from_the_top": {"coordination": [5.9, 6.2, 6.3, 6.2, 5.9], "bond_A": [2.13, 2.136, 2.14, 2.136, 2.13], "bader_charge_e": [2.67, 2.68, 2.68, 2.68, 2.67]}, "spacings_between_them_A": [3.116, 3.048, 3.048, 3.116], "their_changes_from_the_crystal's_percent": [6.3, 3.9, 3.9, 6.2], "each_face's_anions_and_any_foreign_ones_inside": {"top": ["4 O on 3 cations at 2.14 Å, -1.33 e", "2 O on 4 cations at 2.26 Å, -1.35 e", "2 OH on 1 cation at 2.01 Å, -0.65 e", "2 OH on 3 cations at 2.34 Å, -0.70 e"], "bottom": ["4 O on 3 cations at 2.14 Å, -1.33 e", "2 O on 4 cations at 2.26 Å, -1.35 e", "2 OH on 1 cation at 2.01 Å, -0.65 e", "2 OH on 3 cations at 2.34 Å, -0.70 e"]}, "cell_A": [[7.184, 0.0, 0.0], [3.592, 6.221, 0.0], [0.0, 0.0, 31.5]], "fractional_positions": {"H": "0.5603 0.8834 0.7783; 0.0602 0.8835 0.7782; 0.6288 0.2422 0.7567; 0.1287 0.2422 0.7567; 0.2035 0.5920 0.2433; 0.7036 0.5920 0.2433; 0.7775 0.9505 0.2218; 0.2775 0.9505 0.2217", "O": "0.4871 0.0234 0.7655; 0.9870 0.0235 0.7655; 0.6152 0.2691 0.7265; 0.1153 0.2691 0.7265; 0.6621 0.6759 0.7127; 0.1620 0.6760 0.7127; 0.2930 0.9138 0.6781; 0.7929 0.9138 0.6781; 0.3359 0.3275 0.6654; 0.8359 0.3276 0.6654; 0.4663 0.5670 0.6259; 0.9663 0.5670 0.6259; 0.0057 0.9883 0.6139; 0.5057 0.9883 0.6139; 0.1390 0.2217 0.5785; 0.6390 0.2217 0.5785; 0.1792 0.6411 0.5675; 0.6792 0.6411 0.5675; 0.8110 0.8776 0.5290; 0.3110 0.8776 0.5290; 0.8495 0.3007 0.5182; 0.3495 0.3007 0.5182; 0.4832 0.5333 0.4818; 0.9832 0.5333 0.4818; 0.5217 0.9563 0.4710; 0.0217 0.9563 0.4710; 0.6533 0.1928 0.4325; 0.1534 0.1928 0.4325; 0.6937 0.6123 0.4215; 0.1937 0.6123 0.4215; 0.3270 0.8457 0.3861; 0.8270 0.8457 0.3861; 0.8662 0.2670 0.3741; 0.3662 0.2670 0.3741; 0.9964 0.5065 0.3346; 0.4964 0.5065 0.3346; 0.5397 0.9203 0.3219; 0.0397 0.9203 0.3219; 0.6710 0.1581 0.2873; 0.1710 0.1581 0.2873; 0.7174 0.5650 0.2736; 0.2174 0.5650 0.2736; 0.8434 0.8105 0.2345; 0.3434 0.8105 0.2345", "Zr": "0.4823 0.0351 0.7019; 0.9823 0.0351 0.7018; 0.9709 0.5583 0.6895; 0.4709 0.5583 0.6895; 0.3273 0.3451 0.6000; 0.8272 0.3451 0.6000; 0.3183 0.8631 0.5935; 0.8183 0.8631 0.5935; 0.1701 0.6594 0.5026; 0.6701 0.6594 0.5026; 0.6625 0.1745 0.4974; 0.1625 0.1745 0.4974; 0.0144 0.9709 0.4065; 0.5144 0.9709 0.4065; 0.0054 0.4888 0.4000; 0.5054 0.4888 0.4000; 0.8621 0.2758 0.3105; 0.3621 0.2758 0.3105; 0.8503 0.7989 0.2982; 0.3503 0.7989 0.2982"}}, "notes_on_the_results": {"doubts": ["This film has left the phase that it was cut from, so its values are those of the lowest form that was found, and its energy for each area isn't that phase's surface energy. ", "The bare film keeps this phase only while its symmetry is held, and the ending's energy counts from that held film."]}, "run_times": ["a crystal's r²SCAN+rVV10 relaxation in VASP, with steps from PET-MAD, 2 runs (12 atoms): 330 to 446 s each on 8 vCPUs (Intel Xeon).", "a search of the faces with the learned potential PET-MAD, 5 runs (60 to 72 atoms): 528 to 960 s each on 16 vCPUs (AMD EPYC, Intel Xeon).", "a film's r²SCAN+rVV10 relaxation in VASP, with steps from PET-MAD, 12 runs (60 to 72 atoms): 541 to 2,723 s each on 16 vCPUs (AMD EPYC, Intel Xeon).", "relaxations with the learned potential PET-MAD, 5 runs (60 to 72 atoms): 72 to 132 s each on 8 vCPUs (AMD EPYC, Intel Xeon).", "a film's single points in VASP, in r²SCAN+rVV10, r²SCAN, PBEsol and the LDA, with Bader's charges by critic2, 2 runs (60 to 72 atoms): 847 to 1,473 s each on 16 vCPUs (AMD EPYC, Intel Xeon).", "a film's one-shot HSE06 single point in VASP, after one in r²SCAN+rVV10 (72 atoms): 961 s on 32 vCPUs (Intel Xeon).", "a crystal's single points in VASP, in r²SCAN+rVV10, r²SCAN, PBEsol and the LDA, with Bader's charges by critic2, 2 runs (12 atoms): 271 to 314 s each on 8 vCPUs (AMD EPYC).", "a crystal's one-shot HSE06 single point in VASP, after one in r²SCAN+rVV10, 3 runs (12 atoms): 185 to 311 s each on 8 vCPUs (AMD EPYC).", "a crystal's r²SCAN+rVV10 relaxation in VASP, with steps from PET-MAD, 10 runs (12 to 24 atoms): 274 to 1,537 s each on 16 vCPUs (AMD EPYC, Intel Xeon).", "a crystal's single points in VASP, in r²SCAN+rVV10, r²SCAN, PBEsol and the LDA, with Bader's charges by critic2 (12 atoms): 179 s on 16 vCPUs (AMD EPYC).", "a film's one-shot HSE06 single point in VASP, after one in r²SCAN+rVV10 (60 atoms): 1,046 s on 16 vCPUs (AMD EPYC).", "a molecule's r²SCAN+rVV10 relaxation in VASP, and its single points in the other functionals (3 atoms): 457 s on 16 vCPUs (AMD EPYC)."]}